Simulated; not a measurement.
{"formula": "K2TiBr4F2", "space_group": "C2/m", "property": "effective masses", "method": {"name": "r²SCAN+rVV10 without spin–orbit coupling or phonons, as the bare bands' conductivity masses, averaged over each edge's carriers at 300 K", "program": "The DFT code and BoltzTraP2 26.3.1"}, "notes": ["A carrier's mass is the harmonic mean over directions.", "The distance to the next band is the least at one k-point, among the states within 0.1 eV of the edge.", "Values are capped at 50 mₑ. A heavier mass is only rough, and the interpolation's noise can make it far too light.", "Coordinates of k are in the reciprocal axes of the conventional cell.", "The remaining notes are on the crystal's structure and ground state.", "The gap of a halide in r²SCAN+rVV10 is typically 25 to 35% too narrow, by our tests."], "caution": "Some of these results are doubtful; see the notes after them.", "structure": {"cell": {"a": 11.229, "b": 7.291, "c": 5.624, "beta": 101.8}, "sites": [["K", "4i", 0.3284, 0, 0.6699], ["Ti", "2a", 0, 0, 0], ["Br", "8j", 0.1009, 0.249, 0.7974], ["F", "4i", 0.1312, 0, 0.2562]], "relaxed_in": "r²SCAN+rVV10", "starting_structure": "a calculated one from the Alexandria database"}, "values": {"electron_mass_mₑ": 3.5, "electron_masses_by_direction_mₑ": {"along b": 1.3, "at 5° from [10−1]": 19, "at 29° from the normal to the ab plane": "over 50"}, "electron_density_of_states_mass_mₑ": 7.5, "effective_density_of_conduction_states_at_300_K_per_cm3": 5.1e+20, "conduction_bottom_at": "zone-boundary point k = (1, 0, −0.5)", "distance_to_the_next_conduction_band_eV": 0.65, "hole_mass_mₑ": 1.4, "hole_masses_by_direction_mₑ": {"at 19° from [101]": 0.74, "at 18° from [10−1]": 2.6, "along b": 2.9}, "hole_density_of_states_mass_mₑ": 1.7, "effective_density_of_valence_states_at_300_K_per_cm3": 5.5e+19, "valence_top_at": "zone-boundary point k = (0, 0, 0.5)", "distance_to_the_next_valence_band_eV": 0.27}, "ground_state": {"method": "r²SCAN+rVV10", "program": "dft", "energy_above_hull_meV_per_atom": 40, "magnetic_order": "none"}, "notes_on_the_results": {"notes": ["Electrons, whose edge lies at the zone-boundary point k = (1, 0, −0.5): 1.26 mₑ along b, 19.0 at 5° from [10−1] and 150 at 29° from the normal to the ab plane, with a harmonic mean of 3.51. Their density-of-states mass, with all bands and valleys, is 7.47 mₑ. At the edge's own wavevector, the next band lies 0.82 eV higher. Among the states within 0.1 eV of the edge, that vertical distance falls to about 0.65 eV."], "on_the_method": {"known_error": "We have no test on bands as narrow as its electrons', whose masses depend strongly on the functional, and whose real carriers often hop as small polarons, while in our tests the holes' masses of nine semiconductors were 13% off HSE06's."}}, "run_times": {"this_property": ["r²SCAN+rVV10 single point with band energies, 5 runs (9 atoms, 48 k-points): from 6 s (bands at 67 k-points) to 14 s (bands at 259 k-points) on 16 vCPUs (Intel Xeon), summing to 50 s.", "BoltzTraP2, band interpolation and Boltzmann transport (9 atoms, 3 bands, 580 irreducible k-points): 4 s on 4 vCPUs (AMD EPYC).", "Together these used 14 vCPU-minutes."]}}